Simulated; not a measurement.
{"formula": "ScNbNi2Sn2", "space_group": "R3m", "property": "refractive index and optical absorption", "method": {"name": "r²SCAN by independent particles, moved to HSE06's gap, without excitons, local fields, phonons or spin–orbit coupling", "program": "dft", "known_error": "In our tests on 54 crystals with direct gaps over 1.2 eV, it missed the refractive index measured below the gap by 3% on average, while Abbe numbers were about a quarter too high, and absorption near the edge was often only half the measured."}, "notes": ["The onsets share the error of HSE06's gap. In our tests on eight compounds of Cr, Fe, Co or Ni without moments, HSE06's gap was always wider than the measured one, by 0.5 to 2.3 eV, about as much as it lay above plain r²SCAN's.", "Coordinates of k are in the reciprocal axes of the conventional cell.", "The remaining notes are on the crystal's structure and ground state.", "In an intermetallic compound, boride, carbide or silicide of a transition metal, the gap in r²SCAN can be too wide as well as too narrow."], "caution": "Some of these results are doubtful; see the notes after them.", "structure": {"cell": {"a": 4.255, "c": 20.932}, "sites": [["Sc", "3a", 0, 0, 0], ["Nb", "3a", 0, 0, 0.4976], ["Ni", "3a", 0, 0, 0.3787], ["Ni", "3a", 0, 0, 0.8703], ["Sn", "3a", 0, 0, 0.2492], ["Sn", "3a", 0, 0, 0.7491]], "relaxed_in": "r²SCAN", "starting_structure": "a calculated one from the Materials Project"}, "values": {"refractive_index_at_long_wavelengths": 4.46, "electronic_permittivity": 19.9, "refractive_index_at_589_nm": 5.08, "refractive_index_at_589_nm_by_polarisation": {"across c": 5.28, "along c": 4.7}, "birefringence_at_long_wavelengths": 0.018, "birefringence_at_589_nm": 0.573, "abbe_number": null, "onset_of_direct_absorption_at_1_per_μm_eV": 1.35, "onset_above_band_gap_eV": 0.71, "onset_of_direct_absorption_at_10_per_μm_eV": 1.46, "direct_absorption_at_589_nm_per_μm": 39, "efficiency_of_an_ideal_solar_cell_0.5_μm_thick_by_direct_absorption_percent": 11.3}, "ground_state": {"method": "r²SCAN", "program": "dft", "energy_above_hull_meV_per_atom": 0, "magnetic_order": "none"}, "notes_on_the_results": {"notes": ["Every transition is moved up by 0.25 eV, which makes the least direct gap 1.35 eV, as in HSE06. The band gap in HSE06 is 0.64 eV, and without phonons nothing is absorbed between the two.", "The transition across r²SCAN's least direct gap, at a point near k = (0.3, 0, 1.32), is weak: its Kane energy 2|p|²/m is 0.36 eV, as a mean over polarisations (0.54 across c and 0.00 along c). The first transition at that point whose mean Kane energy is 1 eV or more lies 1.61 eV higher.", "Some polarisation reaches 1 per μm at 1.35 eV, and at 1.44 eV all of them do, a spread of 0.09 eV. By axis, it is first reached at 1.35 eV across c and 1.44 eV along c.", "Up to 8 eV, the mean ε₂, smoothed, has peaks of 25 at 1.7 eV, 25 at 2.6 eV, 22 at 3.4 eV and 18 at 4.1 eV.", "Light of 589 nm lies above the direct gap, so the index there is the real part of a complex one, which we haven't tested and which can change fast with the wavelength. The mean index rises by 0.4714 from 656 to 486 nm, for an Abbe number of 8.7, which doesn't count, since the crystal absorbs at or near those wavelengths.", "Sunlight (AM1.5G) offers 61.1 mA/cm² above the band gap of 0.64 eV, of which a film 500 nm thick on a mirror, with no reflection at its front, absorbs 34.7 by direct transitions. With only the radiative loss of a perfect absorber with that gap, a film's efficiency would be 11.3%. With so indirect a gap a real film also absorbs with a phonon's help, as silicon does, and could be far more efficient.", "Spin–orbit coupling, which is left out, narrows the band gap by 0.05 eV, but hardly changes the least direct one."]}, "run_times": {"this_property": ["HSE06 single point with band energies (6 atoms, 196 k-points, bands at 4 k-points): 37 s on 16 vCPUs (AMD EPYC).", "r²SCAN single point with independent-particle optics, 2 runs (6 atoms, 256 k-points): 23 s (1 k-point for the optics, 29 empty bands) and 12 min (43 empty bands) on 4 vCPUs (AMD EPYC).", "Together these used 61 vCPU-minutes."]}}